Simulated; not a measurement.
{"formula": "Sr2AuIn2", "space_group": "C2/m", "property": "orbital make-up of the electronic states", "method": {"name": "r²SCAN, with Löwdin's projections of the states", "program": "our DFT code", "known_error": "In our tests on 61 crystals, our DFT code and VASP agreed within 0.05 eV on a centre and 1 point on a share nine times in ten, but another choice of orbitals often changes a share by 10 to 60% of itself, and typically moves a centre by 0.1 eV, or by 0.3 for an early metal's d and 0.7 for a metal's p."}, "notes": ["Our DFT code projects the states on free atoms' orbitals, made orthogonal by Löwdin's method, and our own script averages over energy, so counts and shares are approximate.", "A shell's centre is the mean energy of the middle 80% of its filled states, over all its element's atoms, and its marks are the means around their 10% and 90% points. Its count includes its share of the bonds, so a formally empty shell has one too.", "Energies are from the Fermi level, and states are counted down to −12 eV, or −17 for In 5s and In 5p. A shell may have gaps between its marks, so its centre is a mean and needn't be a level. Weight in a distant band can pull a mark far out, and the centre too.", "Densities of states are of both spins, and are converged to about 5%, except beside narrow peaks and in dips. Those at the Fermi level are averaged over about 0.1 eV, so beside a steep edge they take in its tail.", "The rest of the states lies in shells that aren't named, such as most elements' outer s, or in no orbital, as between the atoms. Most metals' empty p shells aren't projected on, so their neighbours' counts and shares take in part of that weight.", "The empty d shell of Sr is projected on for the shares, and not for the counts.", "The d shell of Sr is wide enough to take in part of the neighbours' states, so its weight at the Fermi level can be too high.", "These states are calculated without spin–orbit coupling, which would split Au 5d and In 5p."], "structure": {"cell": {"a": 11.538, "b": 4.882, "c": 12.043, "beta": 116.8}, "sites": [["Sr", "4i", 0.0071, 0, 0.3332], ["Sr", "4i", 0.1937, 0, 0.1174], ["Au", "4i", 0.2795, 0, 0.6598], ["In", "4i", 0.3439, 0, 0.4431], ["In", "4i", 0.4861, 0, 0.1149]], "relaxed_in": "r²SCAN", "starting_structure": "a calculated one from the Alexandria database"}, "values": {"filled_shells": {"Au 5d": {"electrons_per_atom": 9.7, "centre_eV": -4.59, "lower_mark_eV": -5.2, "upper_mark_eV": -3.9}, "In 5s": {"electrons_per_atom": 1.5, "centre_eV": -5.32, "lower_mark_eV": -7.2, "upper_mark_eV": -1.9}, "In 5p": {"electrons_per_atom": 2.8, "centre_eV": -1.7, "lower_mark_eV": -5.1, "upper_mark_eV": -0.2}}, "states_at_the_fermi_level_per_eV_per_atom": 0.61, "mean_states_per_eV_per_atom_in_ranges_from_the_fermi_level": {"−1.5 to 0 eV": 0.56, "−0.3 to 0 eV": 0.67, "0 to 0.3 eV": 0.7, "0 to 1.5 eV": 0.5}, "shares_at_the_fermi_level_percent": {"In 5p": 54, "Sr 4d": 33, "Au 5d": 3, "In 5s": 2, "the rest": 8}, "states_at_the_fermi_level_per_eV_per_atom_of_its_element": {"Sr 4d": 0.51, "Au 5d": 0.079, "In 5s": 0.033, "In 5p": 0.82}}, "ground_state": {"method": "r²SCAN", "program": "our DFT code", "energy_above_hull_meV_per_atom": 68, "magnetic_order": "none"}, "notes_on_the_results": {"notes": ["Within 1.5 eV of the Fermi level the density of states, per eV and atom and averaged over about 0.1 eV, is highest (0.86) at the upper end of that range. Within 1.5 eV of the Fermi level it is lowest (0.27) at +1.00 eV."]}, "run_times": {"this_property": ["Our DFT code, r²SCAN single point with density of states, 2 runs (10 atoms, 8×8×8 k-mesh, 15×15×15 k-mesh for the density of states): 2.1 to 2.3 min each on 16 vCPUs (AMD EPYC).", "Of these, the runs added for the analysis of the shells (methods run: r²SCAN) used 33 vCPU-minutes.", "Of these, the runs added for the analysis of the Fermi level (methods run: r²SCAN) used 37 vCPU-minutes.", "A calculation may also rest on runs that weren't added for it."]}}